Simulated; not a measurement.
{"formula": "Ba3SnBr2", "space_group": "Immm", "property": "relaxed structure and formation energy", "method": {"name": "r²SCAN+rVV10", "program": "dft"}, "notes": ["A learned potential took the relaxation's first steps, and DFT finished it. No distortion of lower symmetry was looked for, except any that an order of spins or orbitals brings, so the crystal may be unstable against one.", "The values with spin–orbit coupling rest on a further run, with no atom moved. All the others leave it out.", "The hull is built from a list of measured and predicted phases of these elements, in the same method. Most of those were relaxed by a learned potential and then loosely by DFT, which in a few left the potential's cell as it was.", "A label such as Ba1 counts that element's sites, in the structure's order.", "The formation energy is relative to bcc Ba, grey Sn and solid Br₂.", "Our list of phases has no other structure of this formula, so none was compared."], "caution": "Some of these results are doubtful; see the notes after them.", "structure": {"cell": {"a": 4.999, "b": 6.823, "c": 14.264}, "sites": [["Ba", "2a", 0, 0, 0], ["Ba", "4i", 0, 0, 0.3391], ["Sn", "2d", 0.5, 0, 0.5], ["Br", "4j", 0.5, 0, 0.1671]], "relaxed_in": "r²SCAN+rVV10", "before_relaxation": {"source": "a calculated one from the Alexandria database", "space_group": "Immm", "cell": {"a": 5.026, "b": 6.908, "c": 14.739}, "sites": [["Ba", "2a", 0, 0, 0], ["Ba", "4i", 0, 0, 0.3428], ["Sn", "2d", 0.5, 0, 0.5], ["Br", "4j", 0.5, 0, 0.1683]]}}, "values": {"formation_energy_eV_per_atom": -1.637, "energy_above_hull_meV_per_atom": 35, "cohesive_energy_eV_per_atom": 3.82, "band_gap_eV": 0.0, "states_at_fermi_level_per_eV_per_atom": 0.14, "unenhanced_sommerfeld_coefficient_mJ_per_K2_per_mol_of_atoms": 0.33, "density_g_per_cm3": 4.71, "volume_Å3_per_atom": 40.54, "magnetic_order": "none", "formation_energy_with_spin_orbit_eV_per_atom": -1.637, "band_gap_with_spin_orbit_eV": 0.0, "states_at_fermi_level_with_spin_orbit_per_eV_per_atom": 0.15, "dimensions_of_bonding": 3, "is_polar": false, "nearest_neighbours_Å": {"Ba–Sn": 3.39, "Ba–Br": 3.41}, "neighbours": {"Ba1": "2 Sn at 3.41 Å and 4 Br at 3.45 Å", "Ba2": "2 Sn at 3.39 Å and 4 Br (2 at 3.41 and 2 at 3.50 Å)", "Sn": "6 Ba (4 at 3.39 and 2 at 3.41 Å) [octahedron, angles 85 to 95°]", "Br": "6 Ba (2 at 3.41, 2 at 3.45 and 2 at 3.50 Å) [BrBa₆ octahedron]"}, "lowest_mixture_of_other_formulas": [{"formula": "BaBr2", "space_group": "Pnma", "share_of_atoms": 0.5, "formation_energy_eV_per_atom": -2.556, "structure_is_from": "the Materials Project"}, {"formula": "Ba2Sn", "space_group": "Pnma", "share_of_atoms": 0.5, "formation_energy_eV_per_atom": -0.788, "structure_is_from": "the Materials Project"}], "energy_above_that_mixture_meV_per_atom": 35}, "notes_on_the_results": {"notes": ["The states at the Fermi level are averaged over about 0.1 eV. Its bands overlap so little that this average may be what gives it most of them, so they and the Sommerfeld coefficient are only rough.", "Through its 4 Br, Ba1 shares edges with 4 Ba, and corners with 12 Ba (Ba–Br–Ba 89 to 179°). Through its 4 Br, Ba2 shares edges with 5 Ba, and corners with 10 Ba (Ba–Br–Ba 89 to 179°). That count leaves out Sn.", "The relaxed crystal is itself among the listed phases, one from Alexandria.", "No lower state came from starting with parallel or opposed spins.", "It has no gap, as the valence and conduction bands overlap, by at least 0.16 eV.", "With spin–orbit coupling it has no gap, as the valence and conduction bands overlap by at least 0.17 eV. Without it there is none, as they overlap by at least 0.16 eV. The two overlaps come from different k-points, so a change in them needn't all be the coupling's.", "Its bands, in r²SCAN+rVV10, touch or overlap only slightly, and that functional can close a real gap."], "on_the_method": {"known_error": "On compounds with a large volume per atom in our tests, it missed measured formation enthalpies by 0.06 eV per atom and volumes by 1.7% on average. Its competing phases and elements may have used any of our builds. Put on one zero, their energies agreed within 0.13 meV per atom in nine of ten, but about one magnetic run in fifty ended in another state."}}, "run_times": {"relaxation_and_ground_state": ["The learned potential PET-MAD, first guess at the structure, which DFT may not use (6 atoms): 15 s on 4 vCPUs (Intel Xeon).", "r²SCAN+rVV10 single point, 7 runs (6 atoms): from 6 s (135 k-points, light settings) to 14 s (48 k-points, spin-polarised) on 4 vCPUs, summing to 71 s.", "r²SCAN+rVV10 single point, 4 runs (12 atoms, spin-polarised, light settings): from 4 s (72 k-points) to 13 s (120 k-points) on 16 vCPUs (AMD EPYC), summing to 31 s.", "r²SCAN+rVV10 relaxation, 2 runs (6 atoms): 23 s (144 k-points, 7 steps) and 35 s (432 k-points, 5 steps) on 4 vCPUs (Intel Xeon 6975P-C).", "r²SCAN+rVV10 single point with band energies, 3 runs (6 atoms, 192 k-points): from 11 s (bands at 10 k-points) to 23 s (bands at 16 k-points) on 4 vCPUs, summing to 50 s.", "r²SCAN+rVV10 single point with band energies (6 atoms, 192 k-points, bands at 520 k-points): 9 s on 16 vCPUs (AMD EPYC).", "r²SCAN+rVV10 single point with density of states (6 atoms, 72 k-points, 576-point k-mesh for the density of states): 7 s on 4 vCPUs (Intel Xeon 6975P-C).", "r²SCAN+rVV10+SOC single point with density of states (6 atoms, 72 k-points, 576-point k-mesh for the density of states): 23 s on 4 vCPUs (AMD EPYC 9R45).", "r²SCAN+rVV10+SOC single point with band energies (6 atoms, 72 k-points, bands at 10 k-points): 14 s on 4 vCPUs (AMD EPYC 9R45).", "Together these used 27 vCPU-minutes."]}}